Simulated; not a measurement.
{"formula": "In2AsP", "space_group": "I-42d", "property": "pair of antisites", "of": {"defect": "As and In on each other's sites", "charge": 0}, "method": {"name": "r²SCAN+rVV10 supercell, relaxed in a fixed cell", "program": "dft", "known_error": "It wasn't checked against measurement; in seven tests a larger cell changed it by up to 0.34 eV, and may change it by more where the two atoms aren't neighbours or leave their sites."}, "notes": ["Two nearby atoms of unlike elements, from among As and In, were exchanged in a supercell of 64 atoms that repeats every 12.0 Å, and all atoms were relaxed in the fixed cell.", "Only the neutral defect was calculated, though in a crystal with a gap a charged one may cost less."], "caution": "The crystal's structure or ground state is in some doubt; see the notes after the results.", "structure": {"cell": {"a": 5.984, "c": 11.958}, "sites": [["In", "8d", 0.2606, 0.25, 0.125], ["As", "4a", 0, 0, 0], ["P", "4b", 0, 0, 0.5]], "relaxed_in": "r²SCAN+rVV10", "starting_structure": "a calculated one from the Alexandria database"}, "values": {"energy_to_exchange_two_nearby_atoms_eV": 3.14}, "ground_state": {"method": "r²SCAN+rVV10", "program": "dft", "energy_above_hull_meV_per_atom": 2, "magnetic_order": "none"}, "notes_on_the_results": {"notes": ["The pair is As–In (2.63 Å), whose exchange takes 3.14 eV.", "The mean distance to the atoms that were nearest to each site goes from 2.63 to 2.68 Å with In on As's site (1 As and 3 In) and from 2.59 to 2.48 Å with As on In's site (1 In, 1 As and 2 P, which end at 2.39 to 2.64 Å).", "The crystal's gap in r²SCAN+rVV10 is 0.59 eV, and the swap leaves 4.0 electrons in it, about 0.3 eV above the valence band (from 0.0 to 1.2 eV in this cell).", "A learned potential (PET-OMat) gave DFT its first guess, and found no other low minimum by pushing the atoms around this pair, leaving aside any in which it goes back.", "The remaining notes are on the crystal's structure and ground state.", "At its size, the gap in r²SCAN+rVV10 is typically 20 to 40% too narrow, by our tests, and can be under half the real one."]}, "run_times": {"this_property": ["The learned potential PET-OMat, relaxations of a supercell with an antisite pair (64 atoms, 1 defect position): 27 s on 16 vCPUs (AMD EPYC).", "r²SCAN+rVV10 relaxation in a fixed cell, 2 runs (64 atoms, 9 k-points): 49 s (4 steps) and 75 s (5 steps) on 16 vCPUs (AMD EPYC).", "r²SCAN+rVV10 single point, 3 runs (64 atoms): from 1.7 min (9 k-points, spin-polarised) to 2.2 min (32 k-points) on 16 vCPUs (AMD EPYC), summing to 5.7 min.", "r²SCAN+rVV10 single point, 2 runs (8 atoms): 9 s (72 k-points) and 15 s (256 k-points) on 4 vCPUs (AMD EPYC).", "Together these used 2.2 vCPU-hours.", "Its runs, timed or not, include those on the perfect crystal."]}}